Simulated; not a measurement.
{"formula": "C10H18N4O3", "space_group": "Cmcm", "property": "refractive index and optical absorption", "method": {"name": "r²SCAN+rVV10 by independent particles, moved to HSE06's gap, without excitons, local fields, phonons or spin–orbit coupling", "program": "dft", "known_error": "In our tests on three crystals of molecules or rare-gas atoms the refractive index was 6 to 9% too high, partly because their relaxed cells are denser than the measured ones."}, "notes": ["Local fields, which are strong in a molecule or a molecular ion, would lower the index most along its bonds, and can halve the birefringence, though they hardly changed a carbonate's.", "The onsets rest on HSE06's gap, which is too narrow in such crystals, and leave out excitons, which lower a real edge and so take back much of that error, or reverse it. In our two tests, that gap lay 0.3 and 0.4 eV above the measured edge of absorption.", "Coordinates of k are in the reciprocal axes of the conventional cell.", "The remaining notes are on the crystal's structure and ground state.", "In a crystal of molecules, the gap in r²SCAN+rVV10 was typically 35 to 45% narrower than by G₀W₀ in our tests."], "structure": {"cell": {"a": 9.68, "b": 6.409, "c": 18.107}, "sites": [["C", "8f", 0, 0.0213, 0.0383], ["C", "16h", 0.1312, 0.0411, 0.0743], ["C", "16h", 0.1528, 0.0835, 0.1544], ["H", "8f", 0, 0.3875, 0.7055], ["H", "16h", 0.0831, 0.4651, 0.5789], ["H", "16h", 0.1049, 0.2308, 0.1703], ["H", "16h", 0.1085, 0.0404, 0.6883], ["H", "16h", 0.263, 0.0933, 0.1655], ["O", "4c", 0, 0.6984, 0.25], ["O", "8f", 0, 0.4613, 0.6102], ["N", "16h", 0.2465, 0.0202, 0.0363]], "relaxed_in": "r²SCAN+rVV10", "starting_structure": "a measured one from the Crystallography Open Database"}, "values": {"refractive_index_at_long_wavelengths": 1.73, "electronic_permittivity": 3.0, "refractive_index_at_589_nm": 1.78, "refractive_index_at_589_nm_by_polarisation": {"along a": 1.91, "along b": 1.54, "along c": 1.86}, "birefringence_at_long_wavelengths": 0.324, "birefringence_at_589_nm": 0.373, "abbe_number": 22, "onset_of_direct_absorption_at_1_per_μm_eV": 3.88, "onset_above_band_gap_eV": 0.02, "onset_of_direct_absorption_at_10_per_μm_eV": 4.31, "direct_absorption_at_589_nm_per_μm": 0, "efficiency_of_an_ideal_solar_cell_0.5_μm_thick_by_direct_absorption_percent": 0.1}, "ground_state": {"method": "r²SCAN+rVV10", "program": "dft", "energy_above_hull_meV_per_atom": 180, "magnetic_order": "none"}, "notes_on_the_results": {"notes": ["Every transition is moved up by 1.13 eV, which makes the least direct gap 3.88 eV, as in HSE06. The band gap in HSE06 is 3.86 eV, and without phonons nothing is absorbed between the two.", "The transition across r²SCAN+rVV10's least direct gap, at a point near k = (1, 0.22, 0), is weak: its Kane energy 2|p|²/m is 0.07 eV, as a mean over polarisations (0.20 along a, 0.00 along b and 0.00 along c). Several states lie at each end, and the Kane energy is summed over those at one end. The first transition at that point whose mean Kane energy is 1 eV or more lies 0.53 eV higher.", "Some polarisation reaches 1 per μm at 3.88 eV, and at 4.35 eV all of them do, a spread of 0.47 eV. By axis, it is first reached at 3.88 eV along a, 4.35 eV along b and 4.02 eV along c. In between, the strongest absorption falls back to 1.5 per μm, at 4.24 eV.", "Up to 11 eV, the mean ε₂, smoothed by 0.1 eV, has peaks of 3.3 at 4.6 eV, 3.9 at 6.6 eV and 2.5 at 8.0 eV.", "The remaining notes are on the crystal's structure and ground state.", "Its volume ends 7% smaller than in the measured structure from which it began. The calculation leaves out thermal and zero-point expansion."]}, "run_times": {"this_property": ["HSE06 single point with band energies (70 atoms, 16 k-points, bands at 5 k-points): 37 s on 16 vCPUs (Intel Xeon).", "r²SCAN+rVV10 single point with independent-particle optics (70 atoms, 30 k-points, 246 bands, k·p interpolation between the k-points): 32 s on 16 vCPUs (AMD EPYC).", "r²SCAN+rVV10 single point with independent-particle optics (70 atoms, 30 k-points, 1 k-point for the optics, 93 empty bands): 17 s on 16 vCPUs (AMD EPYC).", "Together these used 23 vCPU-minutes."]}}